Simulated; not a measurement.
{"formula": "Ag", "space_group": "Fm-3m", "property": "the elastic constants, and the bulk, shear and Young's moduli", "method": {"name": "small strains, starting from the crystal as relaxed in r²SCAN+D3", "program": "our DFT code", "run_in": "r²SCAN+D3", "as_run": ["Our DFT code strained the relaxed crystal, in r²SCAN+D3."], "in_general": "The cell is strained slightly along each independent direction, its atoms are relaxed, and the elastic constants are read from the stresses, in the ground state's own method and magnetic order. The moduli are Hill's means for a dense polycrystal at 0 K. They say how a perfect crystal gives at first, and nothing of when it yields or breaks. Our DFT code, VASP or ABINIT gives the forces and stresses, and our own scripts fit the constants to them. Outside our DFT code they also relax the atoms, and they correct VASP's stress for its cutoff."}, "notes": ["Our DFT code strained the relaxed crystal, in r²SCAN+D3."], "structure": {"cell": {"a": 4.071}, "sites": [["Ag", "4a", 0, 0, 0]], "relaxed_in": "r²SCAN+D3", "starting_structure": "a measured one from the Crystallography Open Database"}, "values": {"bulk_modulus_in_GPa": 113, "shear_modulus_in_GPa": 33, "Young's_modulus_in_GPa": 90}, "notes_on_the_results": {"notes": ["Elastic constants in GPa (atoms relaxed under strains of about 2%): C₁₁ = 136, C₁₂ = 102, C₄₄ = 51.0.", "A polycrystal, by Hill's mean: bulk modulus 113 GPa, shear modulus 33.0 GPa, Young's modulus 90.4 GPa, Poisson's ratio 0.37."]}, "run_times": {"this_calculation": ["Our DFT code, r²SCAN+D3 relaxation in a fixed cell for the elastic constants, 2 runs (1 atom, 28×28×28 k-mesh, 1 step): 6 to 7 s each on 16 vCPUs (AMD EPYC)."]}}